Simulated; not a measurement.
{"formula": "Ti4Co2Ni3", "space_group": "C2/m", "property": "plasma frequency and Fermi velocity", "method": {"name": "r²SCAN", "program": "The DFT code and BoltzTraP2 26.3.1", "known_error": "In our tests on 28 metals, its plasma frequencies missed the measured ones by 13% in the median and were mostly too high, most of all in the magnets Fe and FeSn, at 1.7 and 2.6 times the measured."}, "notes": ["BoltzTraP2 interpolated the bands from 4004 irreducible k-points. The sums over the Fermi surface are at 300 K, without spin–orbit coupling. The plasma frequency is Drude's, unscreened. All electrons are taken to have one mean free path λ, which isn't calculated. Correlations that make electrons heavier are left out.", "These are the figures of the magnetic order that is given, and can change much with that order.", "The remaining notes are on the crystal's structure and ground state.", "r²SCAN puts the magnetic metals Cr, Fe and Co too low in energy beside many of their compounds, so one that has been made can seem unstable, most of all where that element is among its competing phases.", "r²SCAN can give a metal moments that are too large, or that the real one lacks, and can choose the wrong order."], "values": {"plasma_frequency_eV": 2.49, "rms_fermi_velocity_1e5_m_per_s": 2.14, "resistivity_times_mean_free_path_1e-16_ohm_m2": 19.1, "lowest_plasma_frequency_eV": 2.33, "highest_plasma_frequency_eV": 2.58, "resistivity_times_mean_free_path_along_best_axis_1e-16_ohm_m2": 17.7, "resistivity_times_mean_free_path_along_worst_axis_1e-16_ohm_m2": 19.9, "spin_polarisation_of_current_percent": -2}, "structure": {"cell": {"a": 7.759, "b": 3.937, "c": 7.752, "beta": 100}, "sites": [["Ti", "4i", 0.034, 0, 0.3377], ["Ti", "4i", 0.3421, 0, 0.1143], ["Co", "4i", 0.3111, 0, 0.7777], ["Ni", "2a", 0, 0, 0], ["Ni", "4i", 0.3392, 0, 0.4534]], "relaxed_in": "r²SCAN", "starting_structure": "a calculated one from the Alexandria database"}, "ground_state": {"method": "r²SCAN", "program": "dft", "energy_above_hull_meV_per_atom": 120, "magnetic_order": "ferrimagnetic"}, "notes_on_the_results": {"notes": ["The plasma frequency is 2.58 eV along b, 2.56 at 9° from the normal to the bc plane and 2.33 at 9° from c, with a root mean square of 2.49.", "The resistivity times λ is 17.7 × 10⁻¹⁶ Ω m² at 15° from the normal to the bc plane, 19.8 along b and 19.9 at 15° from c, with a harmonic mean of 19.1.", "The mean plasma frequency is 1.75 eV for the majority spin and 1.78 eV for the minority spin, which add in squares. In these sums the two spins have 0.48 and 0.19 states per eV and atom, with root-mean-square velocities of 1.78 and 2.85 × 10⁵ m/s. With one relaxation time, the current's spin polarisation is 2%, in favour of the minority spin."]}, "run_times": {"this_property": ["r²SCAN single point with band energies, 15 runs (9 atoms, 784 k-points, spin-polarised): from 27 s (bands at 450 k-points) to 39 s (bands at 320 k-points) on 16 vCPUs (AMD EPYC), summing to 8.3 min.", "BoltzTraP2, band interpolation and Boltzmann transport, 3 runs (9 atoms): from 5 s (12 bands, 181 irreducible k-points) to 11 s (13 bands, 1,352 irreducible k-points) on 4 vCPUs (AMD EPYC), summing to 22 s.", "BoltzTraP2, band interpolation and Boltzmann transport (9 atoms, 13 bands, 4,004 irreducible k-points): 65 s on 32 vCPUs (AMD EPYC).", "Together these used 2.8 vCPU-hours."]}}